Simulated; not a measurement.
{"formula": "La6AuZn2", "space_group": "Fmmm", "property": "orbital make-up of the electronic states", "method": {"name": "r²SCAN, with Löwdin's projections of the states", "program": "our DFT code", "known_error": "In our tests on 61 crystals, our DFT code and VASP agreed within 0.05 eV on a centre and 1 point on a share nine times in ten, but another choice of orbitals often changes a share by 10 to 60% of itself, and typically moves a centre by 0.1 eV, or by 0.3 for an early metal's d and 0.7 for a metal's p."}, "notes": ["Our DFT code projects the states on free atoms' orbitals, made orthogonal by Löwdin's method, and our own script averages over energy, so counts and shares are approximate.", "A shell's centre is the mean energy of the middle 80% of its filled states, over all its element's atoms, and its marks are the means around their 10% and 90% points. Its count includes its share of the bonds, so a formally empty shell has one too.", "In our tests against measurement (in arXiv:1505.05245 and arXiv:2007.11150), r²SCAN put the d states of Zn and Cd 1.6 to 3.2 eV too high.", "Energies are from the Fermi level, and states are counted down to −12 eV, or −17 for La 5d and Zn 3d. A shell may have gaps between its marks, so its centre is a mean and needn't be a level. Weight in a distant band can pull a mark far out, and the centre too.", "Densities of states are of both spins, and are converged to about 5%, except beside narrow peaks and in dips. Those at the Fermi level are averaged over about 0.1 eV, so beside a steep edge they take in its tail.", "The rest of the states lies in shells that aren't named, such as most elements' outer s, or in no orbital, as between the atoms. Most metals' empty p shells aren't projected on, so their neighbours' counts and shares take in part of that weight.", "The d shell of La is wide enough to take in part of the neighbours' states, so its weight in the filled states and at the Fermi level can be too high.", "The f shell of La is empty in the free atom, so its count is mixed in from other states, and its weight in the filled states and at the Fermi level depends much on the projection.", "These states are calculated without spin–orbit coupling, which would split Au 5d.", "The remaining notes are on the crystal's structure and ground state.", "r²SCAN can give a metal moments that are too large, or that the real one lacks, and can choose the wrong order."], "caution": "The crystal's structure or ground state is in some doubt; see the notes after the results.", "values": {"filled_shells": {"La 5d": {"electrons_per_atom": 2.4, "centre_eV": -1.3, "lower_mark_eV": -4.2, "upper_mark_eV": -0.3}, "La 4f": {"electrons_per_atom": 0.1, "centre_eV": -0.95, "lower_mark_eV": -4.0, "upper_mark_eV": -0.1}, "Au 5d": {"electrons_per_atom": 9.5, "centre_eV": -4.87, "lower_mark_eV": -5.0, "upper_mark_eV": -4.6}, "Zn 3d": {"electrons_per_atom": 9.9, "centre_eV": -7.2, "lower_mark_eV": -7.3, "upper_mark_eV": -7.1}}, "states_at_the_fermi_level_per_eV_per_atom": 0.83, "mean_states_per_eV_per_atom_in_ranges_from_the_fermi_level": {"−1.5 to 0 eV": 0.98, "−0.3 to 0 eV": 0.87, "0 to 0.3 eV": 0.78, "0 to 1.5 eV": 1.4}, "shares_at_the_fermi_level_percent": {"La 5d": 73, "La 4f": 8, "Au 5d": 2, "the rest": 17}, "states_at_the_fermi_level_per_eV_per_atom_of_its_element": {"La 5d": 0.92, "La 4f": 0.096, "Au 5d": 0.14, "Zn 3d": 0.013}}, "structure": {"cell": {"a": 5.408, "b": 12.645, "c": 16.215}, "sites": [["La", "8h", 0, 0.3609, 0], ["La", "16m", 0, 0.1422, 0.1653], ["Au", "4a", 0, 0, 0], ["Zn", "8i", 0, 0, 0.328]], "relaxed_in": "r²SCAN", "starting_structure": "a calculated one from the Alexandria database"}, "ground_state": {"method": "r²SCAN", "program": "our DFT code", "energy_above_hull_meV_per_atom": 28, "magnetic_order": "ferromagnetic", "kind_of_order_is_decided_in_this_method": false}, "notes_on_the_results": {"notes": ["Within 1.5 eV of the Fermi level the density of states, per eV and atom and averaged over about 0.1 eV, is highest (2.47) at the upper end of that range. Within 1.5 eV of the Fermi level it is lowest (0.75) at +0.20 eV.", "The remaining notes are on the crystal's structure and ground state.", "The magnetic order is undecided, since the lowest states are too close to rank with confidence."]}, "run_times": {"this_property": ["Our DFT code, r²SCAN single point with density of states (9 atoms, 8×8×8 k-mesh, 14×14×14 k-mesh for the density of states, spin-polarised): 2.8 min on 16 vCPUs (AMD EPYC)."]}}